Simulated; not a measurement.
{"formula": "UVSe3", "space_group": "Pnma", "property": "phonon spectrum", "method": {"name": "harmonic phonons by finite displacements in r²SCAN", "program": "The DFT code for the forces and phonopy 4.13 for the interpolation, with our own scripts for the force constants and sums", "known_error": "In our tests of r²SCAN on magnetic insulators, mostly with a U, the highest optical frequency at Γ, without any longitudinal shift, was typically 1% from the measured one and at worst 35% (17 crystals), and the entropy, which lacks the spins' part, up to 22% too low (4)."}, "notes": ["The force constants are from frozen waves at 8 distinct wavevectors, on a superlattice that is at least 12 Å across.", "The sums over the modes are given whether or not the crystal survives to each temperature, and leave out anharmonicity, thermal expansion and the spins' part.", "An instability between the calculated wavevectors could be missed, as could a weak one to a uniform strain.", "The Debye temperature is that of a Debye spectrum with the same mean frequency, and can lie far from the usual one, which rests on the sound waves.", "The dispersion's lines are in the reciprocal axes of the conventional cell, and run from Γ up to the wave that doubles the primitive cell. A point with * is interpolated, which is least sure for the lowest branches, and can make a real mode imaginary. Without the LO–TO splitting, its longitudinal modes may be too low at ζ = 0, and any interpolated point is less sure.", "Wavevectors q are in the reciprocal axes of the conventional cell.", "The vibrations are calculated without spin–orbit coupling, which can shift them with such heavy atoms.", "The remaining notes are on the crystal's structure and ground state.", "A partly filled 5f shell has several states in r²SCAN, and a calculation can end in one that is up to 0.1 eV per atom above the lowest, with another gap and another ranking of the magnetic orders.", "The ground state's moments on uranium are the spins alone, without the orbital moments that spin–orbit coupling brings. The real moments on uranium, and their order, may be quite different, or they may vanish.", "r²SCAN puts the filled 5f levels of uranium too high and the empty ones too low, so the real gap may be much wider than r²SCAN's.", "r²SCAN can choose the wrong magnetic order, or give one to a crystal that really has none."], "caution": "Some of these results are doubtful; see the notes after them.", "structure": {"cell": {"a": 7.319, "b": 9.52, "c": 6.495}, "sites": [["U", "4c", 0.1188, 0.25, 0.4462], ["V", "4a", 0, 0, 0], ["Se", "4c", 0.4622, 0.25, 0.6447], ["Se", "8d", 0.1805, 0.5622, 0.6642]], "relaxed_in": "r²SCAN", "starting_structure": "a calculated one from the Materials Project"}, "values": {"has_imaginary_modes": false, "highest_frequency_cm-1": 249, "optical_frequencies_at_gamma_cm-1": [36, 48, 56, 60, 61, 65, 73, 76, 77, 78, 89, 94, 96, 97, 107, 107, 110, 114, 118, 120, 123, 128, 134, 136, 137, 140, 140, 142, 147, 149, 149, 156, 163, 168, 168, 170, 171, 176, 179, 183, 185, 187, 188, 190, 192, 195, 199, 207, 216, 218, 219, 221, 222, 235, 235, 248, 249], "frequencies_at_zone_boundary_cm-1": {"q = (0, 1/2, 0)": [27, 27, 41, 41, 50, 50, 52, 52, 67, 67, 74, 74, 92, 92, 99, 99, 101, 101, 113, 113, 118, 118, 130, 130, 134, 134, 137, 137, 138, 138, 143, 143, 148, 148, 154, 154, 165, 165, 166, 166, 176, 176, 180, 180, 190, 190, 193, 193, 194, 194, 213, 213, 221, 221, 221, 221, 244, 244, 244, 244], "q = (0, 0, 1/2)": [38, 38, 46, 46, 48, 48, 54, 54, 73, 73, 83, 83, 94, 94, 96, 96, 105, 105, 113, 113, 115, 115, 124, 124, 127, 127, 132, 132, 136, 136, 142, 142, 148, 148, 148, 148, 161, 161, 170, 170, 177, 177, 187, 187, 189, 189, 196, 196, 205, 205, 215, 215, 220, 220, 220, 220, 238, 238, 248, 248], "q = (1/2, 1/2, 0)": [40, 40, 40, 40, 60, 60, 60, 60, 74, 74, 74, 74, 100, 100, 100, 100, 106, 106, 106, 106, 119, 119, 119, 119, 128, 128, 128, 128, 139, 139, 139, 139, 151, 151, 151, 151, 160, 160, 160, 160, 177, 177, 177, 177, 193, 193, 193, 193, 212, 212, 212, 212, 220, 220, 220, 220, 244, 244, 244, 244], "q = (1/2, 0, 1/2)": [42, 42, 47, 47, 50, 50, 51, 51, 71, 71, 82, 82, 83, 83, 91, 91, 94, 94, 111, 111, 121, 121, 123, 123, 132, 132, 139, 139, 141, 141, 145, 145, 148, 148, 150, 150, 156, 156, 168, 168, 183, 183, 184, 184, 189, 189, 197, 197, 204, 204, 215, 215, 218, 218, 218, 218, 238, 238, 249, 249], "q = (0, 1/2, 1/2)": [43, 43, 49, 49, 53, 53, 58, 58, 64, 64, 79, 79, 96, 96, 102, 102, 110, 110, 117, 117, 119, 119, 124, 124, 130, 130, 132, 132, 137, 137, 138, 138, 140, 140, 148, 148, 157, 157, 161, 161, 176, 176, 179, 179, 194, 194, 195, 195, 210, 210, 212, 212, 221, 221, 223, 223, 242, 242, 247, 247], "q = (1/2, 1/2, 1/2)": [45, 45, 45, 45, 51, 51, 51, 51, 73, 73, 73, 73, 90, 90, 90, 90, 115, 115, 115, 115, 122, 122, 122, 122, 130, 130, 130, 130, 145, 145, 145, 145, 148, 148, 148, 148, 156, 156, 156, 156, 179, 179, 179, 179, 192, 192, 192, 192, 210, 210, 210, 210, 220, 220, 220, 220, 245, 245, 245, 245], "q = (1/2, 0, 0)": [46, 46, 47, 47, 53, 53, 62, 62, 74, 74, 79, 79, 80, 80, 97, 97, 100, 100, 108, 108, 111, 111, 120, 120, 125, 125, 137, 137, 139, 139, 144, 144, 148, 148, 158, 158, 161, 161, 165, 165, 182, 182, 184, 184, 185, 185, 195, 195, 209, 209, 217, 217, 217, 217, 222, 222, 236, 236, 248, 248]}, "dispersion_cm-1": {"(ζ, 0, 0)": {"ζ = 0": [0, 0, 0, 36, 48, 56, 60, 61, 65, 73, 76, 77, 78, 89, 94, 96, 97, 107, 107, 110, 114, 118, 119, 123, 128, 134, 136, 137, 140, 140, 142, 147, 149, 149, 156, 163, 168, 168, 169, 171, 176, 179, 183, 185, 187, 188, 190, 192, 195, 199, 207, 216, 218, 219, 221, 222, 235, 235, 248, 249], "ζ = 1/4*": [27, 29, 41, 49, 52, 53, 53, 68, 69, 69, 72, 80, 85, 87, 89, 92, 99, 102, 108, 113, 113, 116, 122, 124, 126, 127, 134, 135, 141, 143, 147, 148, 149, 150, 151, 156, 162, 165, 166, 168, 179, 182, 183, 185, 186, 186, 192, 196, 202, 208, 208, 216, 218, 218, 221, 222, 235, 236, 248, 249], "ζ = 1/2": [46, 46, 47, 47, 53, 53, 62, 62, 74, 74, 79, 79, 80, 80, 97, 97, 100, 100, 108, 108, 111, 111, 120, 120, 125, 125, 137, 137, 139, 139, 144, 144, 148, 148, 158, 158, 161, 161, 165, 165, 182, 182, 184, 184, 185, 185, 195, 195, 209, 209, 217, 217, 217, 217, 222, 222, 236, 236, 248, 248]}, "(0, ζ, 0)": {"ζ = 0": [0, 0, 0, 36, 48, 56, 60, 61, 65, 73, 76, 77, 78, 89, 94, 96, 97, 107, 107, 110, 114, 118, 119, 123, 128, 134, 136, 137, 140, 140, 142, 147, 149, 149, 156, 163, 168, 168, 169, 171, 176, 179, 183, 185, 187, 188, 190, 192, 195, 199, 207, 216, 218, 219, 221, 222, 235, 235, 248, 249], "ζ = 1/4*": [15, 22, 32, 35, 47, 54, 57, 58, 62, 74, 74, 75, 89, 91, 92, 96, 106, 107, 108, 113, 114, 116, 119, 122, 132, 135, 137, 138, 140, 141, 142, 146, 149, 150, 159, 159, 163, 165, 167, 170, 176, 177, 181, 182, 189, 189, 190, 192, 195, 198, 209, 216, 217, 219, 222, 222, 238, 238, 247, 248], "ζ = 1/2": [27, 27, 41, 41, 50, 50, 52, 52, 67, 67, 74, 74, 92, 92, 99, 99, 101, 101, 113, 113, 118, 118, 130, 130, 134, 134, 137, 137, 138, 138, 143, 143, 148, 148, 154, 154, 165, 165, 166, 166, 176, 176, 180, 180, 190, 190, 193, 193, 194, 194, 213, 213, 221, 221, 221, 221, 244, 244, 244, 244]}, "(0, 0, ζ)": {"ζ = 0": [0, 0, 0, 36, 48, 56, 60, 61, 65, 73, 76, 77, 78, 89, 94, 96, 97, 107, 107, 110, 114, 118, 119, 123, 128, 134, 136, 137, 140, 140, 142, 147, 149, 149, 156, 163, 168, 168, 169, 171, 176, 179, 183, 185, 187, 188, 190, 192, 195, 199, 207, 216, 218, 219, 221, 222, 235, 235, 248, 249], "ζ = 1/4*": [20, 32, 41, 43, 44, 53, 53, 57, 70, 72, 75, 86, 86, 87, 93, 95, 101, 109, 111, 112, 114, 118, 119, 127, 128, 131, 132, 134, 136, 139, 142, 145, 149, 149, 151, 158, 161, 166, 168, 169, 178, 178, 185, 186, 186, 190, 192, 196, 196, 207, 209, 216, 218, 220, 221, 221, 236, 237, 248, 249], "ζ = 1/2": [38, 38, 46, 46, 48, 48, 54, 54, 73, 73, 83, 83, 94, 94, 96, 96, 105, 105, 113, 113, 115, 115, 124, 124, 127, 127, 132, 132, 136, 136, 142, 142, 148, 148, 148, 148, 161, 161, 170, 170, 177, 177, 187, 187, 189, 189, 196, 196, 205, 205, 215, 215, 220, 220, 220, 220, 238, 238, 248, 248]}}, "density_of_states": {"bin_width_cm-1": 20, "percent_of_modes": [0, 2, 10, 7, 7, 10, 12, 14, 9, 10, 9, 6, 5]}, "mean_frequency_cm-1": 141, "mean_frequency_by_element_cm-1": {"U": 82, "V": 188, "Se": 146}, "debye_temperature_of_the_mean_frequency_K": 271, "widest_gap_cm-1": 12, "branch_groups": [{"branches": 56, "range_cm-1": [0, 223], "kinetic_energy_percent": {"Se": 62, "U": 21, "V": 17}}, {"branches": 4, "range_cm-1": [235, 249], "kinetic_energy_percent": {"V": 67, "Se": 32}}], "zero_point_energy_meV_per_atom": 26.3, "vibrational_free_energy_meV_per_atom": {"50 K": 25, "100 K": 20, "200 K": -2, "298 K": -36, "600 K": -184, "1000 K": -440}, "vibrational_entropy_J_per_K_mol_atoms": {"50 K": 5.0, "100 K": 14.3, "200 K": 28.5, "298 K": 37.9, "600 K": 54.9, "1000 K": 67.5}, "isochoric_heat_capacity_J_per_K_mol_atoms": {"50 K": 9.0, "100 K": 17.6, "200 K": 22.6, "298 K": 23.9, "600 K": 24.7, "1000 K": 24.8}, "isochoric_specific_heat_at_298_K_J_per_g_K": 0.227, "mean_on_site_force_constant_N_per_m": {"U": 120, "V": 115, "Se": 109}, "rms_displacement_along_one_axis_at_298_K_Å": {"U": 0.094, "V": 0.089, "Se": 0.091}, "rms_displacement_along_one_axis_at_0_K_Å": {"U": 0.033, "V": 0.046, "Se": 0.042}, "rms_displacement_by_axis_at_298_K_Å": {"U": {"a": 0.074, "b": 0.109, "c": 0.097}, "V": {"a": 0.088, "b": 0.087, "c": 0.092}, "Se": {"a": 0.087, "b": 0.092, "c": 0.093}}}, "ground_state": {"method": "r²SCAN", "program": "dft", "energy_above_hull_meV_per_atom": 0, "magnetic_order": "ferromagnetic"}, "notes_on_the_results": {"notes": ["With so small a gap the electrons are smeared by 0.15 eV, as a metal's are, which can put some of them across it.", "The band gap in r²SCAN is too small for Born charges, so the LO–TO splitting is left out near Γ, and the top of each band of modes may be too low. So may the highest frequency, and any gap between the bands may be too wide or not be real.", "The zone's boundary is listed only where a wave doubles the cell. The softest mode there has 56% of its kinetic energy on U and 37% on Se, and moves the atoms mostly along c. U moves furthest.", "The forces are those of its calculated ferromagnetic order at 0 K.", "The remaining notes are on the crystal's structure and ground state.", "The ground state's band edges weren't searched for again with spin–orbit coupling, so its gap with that may be too wide."]}, "run_times": {"this_property": ["r²SCAN single point, 81 runs (spin-polarised): from 72 s (20 atoms, 128 k-points) to 84 min (40 atoms, 64 k-points) on 16 vCPUs, summing to 39 h.", "phonopy, phonon spectrum and thermal properties from given force constants (20 atoms): 2 s on 4 vCPUs (Intel Xeon).", "phonopy, phonon density of states from given force constants (20 atoms): 1 s on 4 vCPUs (Intel Xeon).", "phonopy, phonon dispersion from given force constants (20 atoms): 2 s on 4 vCPUs (Intel Xeon).", "Together these used 619 vCPU-hours."]}}